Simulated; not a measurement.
{"formula": "Ta5Nb4Rh2", "space_group": "C2/m", "property": "Bader charges", "method": {"name": "r²SCAN, with Bader's analysis of the density", "program": "our DFT code", "known_error": "In our tests on over 100 crystals, our DFT code's and VASP's mean charges of an element differed by 0.01 e in the median, and by about 0.3 e at most, in perchlorates, where our DFT code's match a calculation with all the electrons."}, "notes": ["Sites are numbered by element in the order of the structure's list, and are given only where an element's atoms differ by 0.05 e or more.", "A Bader charge is not an oxidation state: in a salt it's usually smaller, and in an alloy it also counts how the atoms share the space.", "Our own script averages the atoms' charges, and gives any maximum of the density on a bond between two like atoms of a non-metal or metalloid to those atoms.", "Electrons between the atoms, as in an electride, count as an atom's unless the density has a maximum there.", "The values leave out spin–orbit coupling."], "values": {"mean_charges_e": {"Ta": 0.23, "Nb": 0.38, "Rh": -1.33}, "charges_of_unlike_sites_e": {"Ta1": -0.04, "Ta2": 0.3, "Ta3": 0.29, "Nb1": 0.16, "Nb2": 0.6}, "mean_basin_volumes_Å3": {"Ta": 17.1, "Nb": 16.1, "Rh": 19.7}}, "structure": {"cell": {"a": 16.481, "b": 3.301, "c": 7.194, "beta": 104.96}, "sites": [["Ta", "2a", 0, 0, 0], ["Ta", "4i", 0.2758, 0, 0.3689], ["Ta", "4i", 0.3653, 0, 0.815], ["Nb", "4i", 0.1822, 0, 0.9092], ["Nb", "4i", 0.4544, 0, 0.2733], ["Rh", "4i", 0.0909, 0, 0.4541]], "relaxed_in": "r²SCAN", "starting_structure": "a calculated one from the Alexandria database"}, "ground_state": {"method": "r²SCAN", "program": "our DFT code", "energy_above_hull_meV_per_atom": 46, "magnetic_order": "none"}, "run_times": {"this_property": ["Our DFT code, r²SCAN single point with Bader charges (11 atoms, 450 k-points): 20 s on 16 vCPUs (AMD EPYC)."]}}